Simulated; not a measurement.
{"formula": "AgCoO2", "space_group": "P6_3/mmc", "property": "point defect", "of": {"defect": "O vacancy", "site": ["O", "4e", 0, 0, 0.0861]}, "method": {"name": "HSE06 supercell at one k-point, with the atoms held where r²SCAN left them after a search in PBEsol, and corrected for its size", "program": "VASP 6.6.1, with our DFT code for the band gap and the permittivities, and pydefect 0.10.1 for the correction", "known_error": "Seven anion vacancies' levels were 0.5 eV from measured ones on average."}, "notes": ["VASP then ran HSE06 on one of the defect's structures and on the perfect cell, with the atoms held. Those are the states that were stable in r²SCAN or might become so, and the hybrid hasn't tested any other charge. The valence-band top is the perfect cell's highest level, moved by r²SCAN's step from its k-point to the true top, and the gap of 2.8 eV is HSE06's by our DFT code.", "The host's Co may turn high-spin beside a defect, which wasn't sought, so lower states may have been missed.", "HSE06 may make the gap of a non-magnetic compound of Co far too wide, as it does pyrite's by over 1 eV, so levels may lie nearer one edge or both than is given.", "The remaining notes are on the crystal's structure and ground state.", "r²SCAN puts Cu's and Ag's filled d levels too high, so such a compound's gap is typically 0.8 to 1.5 eV too narrow, and can close."], "caution": "Some of these results are doubtful; see the notes after them.", "structure": {"cell": {"a": 2.859, "c": 24.565}, "sites": [["Ag", "2a", 0, 0, 0], ["Ag", "2c", "1/3", "2/3", 0.25], ["Co", "4f", "1/3", "2/3", 0.625], ["O", "4e", 0, 0, 0.0861], ["O", "4f", "1/3", "2/3", 0.1639]], "relaxed_in": "r²SCAN", "starting_structure": "a calculated one from the Materials Project"}, "values": {"host_band_gap_eV": 2.76, "stable_charges": [0], "further_charges_may_be_stable": true, "transition_levels": []}, "ground_state": {"method": "r²SCAN", "program": "our DFT code", "energy_above_hull_meV_per_atom": 0, "magnetic_order": "none"}, "notes_on_the_results": {"notes": ["Charges from +2 to 0 were calculated, in a supercell of 144 atoms whose images lie 8.6 Å apart. There, at one mean-value k-point, away from Γ, VASP relaxed six defect structures with PBEsol, and then, with r²SCAN, the best at each charge that the defect held. A relaxation stops, often at its first step in the second functional, once it is predicted to gain under 4 meV more in the first or 8 meV in the second, and that gain is counted. One that runs out of steps may have up to 50 meV left. The size correction (after Kumagai and Oba) uses a static permittivity of 11.2 to 13.1 by axis. Of two sites it is on the one that is lowest at a charge of +2, by 0.01 eV in PBEsol. Its other charges were started only there, and on another site its levels may differ.", "The defect is neutral at every Fermi level, with no level found in the gap. No positive state was found to be stable in the gap. No negative state was found to be stable in the gap.", "Counting from the valence-band top, the study from r²SCAN's energies, in the same gap, has no level in the gap.", "At a charge of 0, its 3 nearest Co (at first 1.91 Å away) move about 0.05 Å inwards, and its nearest Ag (at first 2.12 Å away) moves about 0.65 Å inwards.", "No run was made at a negative charge, since the search stops where PBEsol shows no level of the defect's own for more electrons, so such a state isn't ruled out."]}, "run_times": {"this_property": ["Our DFT code, r²SCAN single point (16 atoms, 64 k-points): 5 s on 4 vCPUs (AMD EPYC).", "Our DFT code, HSE06 single point with band energies (16 atoms, 200 k-points, bands at 4 k-points): 2.2 min on 16 vCPUs (Intel Xeon).", "Our DFT code, r²SCAN single point with band energies (16 atoms, 200 k-points, bands at 4 k-points): 9 s on 4 vCPUs (AMD EPYC).", "Our DFT code, r²SCAN DFPT Γ-point phonons, permittivity and Born charges with their ground state (16 atoms, 242 k-points, further k-points of its own for the field's response): 3.3 min on 16 vCPUs (Intel Xeon).", "pydefect, finite-size charge corrections, 4 runs: 3 s each on 4 vCPUs (AMD EPYC), summing to 12 s.", "Its runs, timed or not, include those on the perfect crystal, and the semilocal search for the defect's structures."]}}